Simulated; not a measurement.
{"formula": "Sc7C2Cl10", "space_group": "C2/m", "property": "orbital make-up of the electronic states", "method": {"name": "r²SCAN, with Löwdin's projections of the states", "program": "our DFT code", "known_error": "In our tests on 61 crystals, our DFT code and VASP agreed within 0.05 eV on a centre and 1 point on a share nine times in ten, but another choice of orbitals often changes a share by 10 to 60% of itself, and typically moves a centre by 0.1 eV, or by 0.3 for an early metal's d and 0.7 for a metal's p."}, "notes": ["Our DFT code projects the states on free atoms' orbitals, made orthogonal by Löwdin's method, and our own script averages over energy, so counts and shares are approximate.", "A shell's centre is the mean energy of the middle 80% of its filled states, over all its element's atoms, and its marks are the means around their 10% and 90% points. Its count includes its share of the bonds, so a formally empty shell has one too.", "Energies are from the Fermi level, and states are counted down to −17 eV. A shell may have gaps between its marks, so its centre is a mean and needn't be a level. Weight in a distant band can pull a mark far out, and the centre too.", "Densities of states are of both spins, and are converged to about 5%, except beside narrow peaks and in dips. Those at the Fermi level are averaged over about 0.1 eV, so beside a steep edge they take in its tail.", "The rest of the states lies in shells that aren't named, such as most elements' outer s, or in no orbital, as between the atoms. Most metals' empty p shells aren't projected on, so their neighbours' counts and shares take in part of that weight.", "The d shell of Sc is wide enough to take in part of the neighbours' states, so its weight in the filled states and at the Fermi level can be too high.", "The remaining notes are on the crystal's structure and ground state.", "Without a U, r²SCAN can turn an insulating oxide or halide with moments into a metal.", "r²SCAN can give a metal moments that are too large, or that the real one lacks, and can choose the wrong order."], "caution": "The crystal's structure or ground state is in some doubt; see the notes after the results.", "values": {"filled_shells": {"Sc 3d": {"electrons_per_atom": 1.6, "centre_eV": -3.59, "lower_mark_eV": -7.5, "upper_mark_eV": -0.3}, "C 2p": {"electrons_per_atom": 3.5, "centre_eV": -2.77, "lower_mark_eV": -3.8, "upper_mark_eV": -2.4}, "Cl 3p": {"electrons_per_atom": 5.4, "centre_eV": -5.83, "lower_mark_eV": -7.0, "upper_mark_eV": -4.7}}, "states_at_the_fermi_level_per_eV_per_atom": 0.23, "mean_states_per_eV_per_atom_in_ranges_from_the_fermi_level": {"−1.5 to 0 eV": 0.11, "−0.3 to 0 eV": 0.19, "0 to 0.3 eV": 0.32, "0 to 1.5 eV": 0.51}, "shares_at_the_fermi_level_percent": {"Sc 3d": 90, "Cl 3p": 5, "C 2p": 1, "the rest": 4}, "states_at_the_fermi_level_per_eV_per_atom_of_its_element": {"Sc 3d": 0.56, "C 2p": 0.026, "Cl 3p": 0.023}}, "structure": {"cell": {"a": 18.794, "b": 3.508, "c": 11.923, "beta": 100.05}, "sites": [["Sc", "2a", 0, 0, 0], ["Sc", "4i", 0.1817, 0, 0.5073], ["Sc", "4i", 0.3006, 0, 0.7212], ["Sc", "4i", 0.3433, 0, 0.2693], ["C", "4i", 0.2604, 0, 0.3753], ["Cl", "4i", 0.0743, 0, 0.6274], ["Cl", "4i", 0.1215, 0, 0.1352], ["Cl", "4i", 0.215, 0, 0.8718], ["Cl", "4i", 0.4035, 0, 0.6138], ["Cl", "4i", 0.4516, 0, 0.1204]], "relaxed_in": "r²SCAN", "starting_structure": "a calculated one from the Materials Project"}, "ground_state": {"method": "r²SCAN", "program": "our DFT code", "energy_above_hull_meV_per_atom": 4, "magnetic_order": "antiferromagnetic"}, "notes_on_the_results": {"notes": ["Within 1.5 eV of the Fermi level the density of states, per eV and atom and averaged over about 0.1 eV, is highest (0.90) at +1.00 eV. It stays above half of that from +0.78 to +1.18 eV. Unaveraged, it is under 0.002, as in a gap or a very light band, from about −2.23 to −0.73 eV.", "The remaining notes are on the crystal's structure and ground state.", "In its magnetic order, a distortion shifts atoms by up to 0.08 Å, which is averaged out in the structure that is given."]}, "run_times": {"this_property": ["Our DFT code, r²SCAN single point with density of states (76 atoms, 36 k-points, 252-point k-mesh for the density of states, spin-polarised): 31 min on 16 vCPUs (AMD EPYC)."]}}